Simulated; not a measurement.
{"material": "amorphous Sc₂O₃", "defect": "C in place of Sc", "method": "These results are calculated by density functional theory, in the hybrid HSE06 unless a key names another functional. The film is modelled by 6 periodic cells, with no surface, which were chosen from 11 for a low energy and a wide gap. First the learned potential PET-MAD-S 1.6 quenched them from the melt at about 300 K/ps, with springs to keep hot anions from pairing. r²SCAN then aged each by keeping whichever of over 100 local disturbances lowered it, and r²SCAN+rVV10 relaxed it to zero stress. Plain r²SCAN then relaxed its atoms once more. Each site is a random Sc atom of a cell. The film only relaxes about the defect, and isn't melted or annealed with it, so an impurity that was there during growth may be bonded otherwise. Our plane-wave PAW DFT code relaxed each charge at fixed volume and spin, first in r²SCAN (500 eV) from distorted starts and from the neighbouring charges' structures, and then in HSE06 (450 eV) from the best of those, at Γ. Spin–orbit coupling and zero-point motion are left out. Charged cells have Kumagai and Oba's correction, and vertical levels that of Gake et al., both in our own code, with the film's dielectric constants from perturbation theory in r²SCAN, at Γ in one to three of its cells.", "known_error": "In our tests, mostly on vacancies, H and main-group guests in oxides and nitrides, a site's thermodynamic level in HSE06 moved by 0.05 eV in VASP at the same structures (root mean square), by 0.2 in a cell four times as large, and by 0.2 with 60% more starts, which moved a mean of six sites by 0.1. Most hardly moved, and a few by 1 eV or more. Those starts moved HSE06's vertical levels by 0.4 eV, and formation energies in both HSE06 and r²SCAN by 0.2, apart from two sites in Si₃N₄. Where we compared them, HSE06's gaps of such cells lay from about 1.5 eV under measured ones (SiO₂ and AlN) to about 1 over (Nb₂O₅), so whether a level near an edge is in a real film's gap isn't settled.", "check_against_measurements": "In HSE06, eleven vertical levels in amorphous oxides were 0.9 eV from measured absorption, photoemission and detrapping energies (root mean square), which misses our bar of 0.6, though an absorption also has the attraction that these leave out. The error in a change was 1.2 eV, against 2.1 for predicting none. HSE06's thermodynamic levels in two silicate glasses failed against redox potentials in melts: under 80% of pairs were in order, and changes were worse than predicting none. A melt compensates each charge and these cells don't, and the errors follow the defect's charge, by about 1 eV for each unit.", "definitions": "A level is the Fermi level at which two relaxed charges are equal in energy, whatever barrier lies between them. A vertical level keeps the atoms of its first charge, and has no attraction between electron and hole. Each method's edges are its own highest filled and lowest empty levels of the same cell with nothing added. They can be tail states, and they and the film's own traps can lie on the miscoordinated atoms that a fast quench leaves. U is the level at which a charge gains an electron less that at which it loses one. It is given only at sites where every carrier is on or beside the defect, and the spin on the C changes in both steps with no bond between anions made or broken, so its mean needn't be the difference of the mean levels. A carrier counts as spread if under about half of it lies in a sphere of 15 atoms' volume. So small a cell can't hold a shallow, hydrogen-like state. A state with no unpaired electron is spin-restricted. Each method has its own state of each charge, which is the lowest that it found, except that one with a spread carrier has to be 0.7 eV lower to count, and one with a carrier trapped elsewhere 0.5 eV. Charges that weren't tried can be lower, as the film itself can trap further carriers. A bond is any contact within 0.45 Å of the covalent radii's sum that no third atom bridges at over 80°. Formation energies have the Fermi level at the method's own valence edge, and exchange atoms with graphite and hcp Sc. They leave out what the glass itself gained, where undoing the defect shows a gain. If the C held all the change, its formal valence would be the charge plus 3. An atom's spin or share is that in its Voronoi cell.", "charges_tried": ["+1", "0", "−1"], "site": "3 of 6", "place_angstrom": [2.15, 8.03, 10.79], "bonds_of_the_Sc_that_was_there_in_r2scan": "O at 2.04, O at 2.06, O at 2.08, O at 2.08, O at 2.11, O at 2.15 Å", "the_host_cells_atoms_by_number_of_bonds_in_r2scan": {"O": {"3": 7, "4": 50, "5": 6}, "Sc": {"5": 7, "6": 29, "7": 6}}, "structure_before_relaxing_made_from_the_r2scan_host": {"lattice_angstrom": [[10.972, 0.239, -0.041], [0.236, 10.695, 0.01], [-0.048, 0.009, 10.808]], "positions_angstrom": {"O1": [4.18, 3.76, 8.28], "O2": [5.96, 6.38, 5.42], "O3": [0.23, 6.99, 4.33], "O4": [0.62, 2.57, 6.99], "O5": [9.85, 4.39, 8.11], "O6": [0.27, 7.98, 7.55], "O7": [0.22, 4.17, 4.36], "O8": [7.71, 6.17, 3.17], "O9": [1.71, 3.65, 9.35], "O10": [9.76, 1.34, 1.84], "O11": [8.09, -0.69, 7.94], "O12": [7.61, 0.47, 4.57], "O13": [7.88, 9.4, 2.67], "O14": [1.5, 1.31, 2.19], "O15": [1.94, 10.64, 6.9], "O16": [4.22, 0.92, 4.02], "O17": [9.3, 4.05, 2.15], "O18": [-0.25, 9.26, 2.39], "O19": [7.07, 4.14, 0.46], "O20": [6.58, 1.28, 6.84], "O21": [6.93, 5.18, 7.94], "O22": [2.82, 6.62, 3.83], "O23": [0.93, 1.33, 10.35], "O24": [1.37, 5.54, 7.01], "O25": [4.03, 7.01, 0.28], "O26": [11.72, 9.63, -0.66], "O27": [4.0, 6.42, 8.24], "O28": [6.54, 8.11, 7.61], "O29": [1.69, 6.77, 1.56], "O30": [8.19, 8.28, 5.46], "O31": [10.54, 9.99, 5.22], "O32": [5.22, 7.27, 2.76], "O33": [5.82, 3.65, 5.78], "O34": [2.28, 9.43, 1.46], "O35": [6.67, 1.41, 1.3], "O36": [9.64, 6.09, 6.08], "O37": [5.17, 10.01, 1.73], "O38": [3.79, 4.3, 0.58], "O39": [10.69, 11.37, 8.3], "O40": [10.3, 1.82, 4.45], "O41": [3.21, 4.38, 5.56], "O42": [4.7, 4.45, 3.07], "O43": [3.5, 8.24, 6.4], "O44": [3.96, 1.74, 12.04], "O45": [5.71, 9.26, 9.97], "O46": [1.3, 6.37, 9.72], "O47": [8.92, 2.56, 9.82], "O48": [8.96, 7.36, 8.43], "O49": [3.56, 0.89, 9.41], "O50": [3.49, 1.9, 6.35], "O51": [9.5, 5.49, 10.38], "O52": [1.06, 3.85, 1.47], "O53": [8.34, 4.19, 4.85], "O54": [7.43, 7.45, 0.47], "O55": [6.28, 1.52, 9.4], "O56": [2.64, -1.31, 4.02], "O57": [9.92, 6.72, 1.88], "O58": [9.0, 9.52, 10.46], "O59": [2.86, 8.79, 9.02], "O60": [5.72, 9.3, 4.69], "O61": [5.0, 10.31, 7.2], "O62": [8.97, 2.26, 6.78], "O63": [6.28, 2.6, 3.51], "Sc64": [11.25, 5.75, 11.49], "Sc65": [3.24, 5.11, 9.64], "Sc66": [3.38, 10.79, 2.51], "Sc67": [5.12, 5.11, 7.04], "Sc68": [10.87, 2.71, 8.92], "Sc69": [1.43, 8.18, 3.07], "Sc70": [5.54, 8.17, 0.94], "Sc71": [7.47, 2.34, 5.36], "Sc72": [6.38, 11.13, 3.12], "Sc73": [3.35, -0.17, 5.74], "Sc74": [2.03, 10.66, 8.92], "Sc75": [9.13, 8.59, 1.39], "Sc76": [4.24, 7.82, 4.6], "Sc77": [8.17, 4.42, 9.31], "Sc78": [-0.04, 2.64, 2.84], "Sc79": [10.2, 9.48, 8.8], "Sc80": [10.64, 6.22, 8.31], "Sc81": [-0.76, 7.9, 5.8], "Sc82": [5.21, 0.51, -0.06], "Sc83": [6.48, 4.84, 4.14], "Sc84": [7.56, 8.52, 9.39], "Sc85": [4.33, 2.88, 4.68], "Sc86": [2.22, 7.37, 7.64], "Sc87": [1.61, 5.48, 4.97], "Sc88": [9.98, 3.91, 6.11], "Sc89": [9.64, 5.66, 3.78], "Sc90": [8.02, 1.26, 8.33], "Sc91": [7.74, 6.69, 6.81], "Sc92": [9.41, 0.14, 3.63], "Sc93": [11.11, 11.64, 6.27], "Sc94": [8.35, 2.48, 0.98], "Sc95": [6.69, -0.76, 6.32], "Sc96": [8.23, 5.66, 1.2], "Sc97": [5.38, 3.2, 1.54], "Sc98": [2.4, 3.46, 7.21], "Sc99": [3.68, 5.93, 2.04], "Sc100": [4.72, 8.59, 8.21], "Sc101": [2.25, 2.61, 11.27], "Sc102": [7.01, 8.0, 3.85], "Sc103": [4.85, 1.64, 7.94], "Sc104": [0.61, 10.67, 1.03], "C105": [2.15, 8.03, 10.79]}}, "gap_in_hse06_ev": 5.31, "gap_in_r2scan_ev": 3.99, "levels": [{"charges": "+1/0", "above_valence_edge_in_hse06_ev": 4.45, "below_conduction_edge_in_hse06_ev": 0.86, "above_valence_edge_in_r2scan_ev": 3.55}, {"charges": "0/−1", "above_valence_edge_in_hse06_ev": 3.63, "below_conduction_edge_in_hse06_ev": 1.69, "above_valence_edge_in_r2scan_ev": 2.85}, {"charges": "+1/−1", "above_valence_edge_in_hse06_ev": 4.04, "below_conduction_edge_in_hse06_ev": 1.27, "above_valence_edge_in_r2scan_ev": 3.2}], "vertical_levels": [{"from_charge": "0", "to_charge": "+1", "above_valence_edge_in_hse06_ev": 1.88, "below_conduction_edge_in_hse06_ev": 3.43}, {"from_charge": "−1", "to_charge": "0", "above_valence_edge_in_hse06_ev": 0.62, "below_conduction_edge_in_hse06_ev": 4.69}], "u_by_charge_in_hse06_ev": {"0": -0.83}, "states_in_hse06": [{"charge": "+1", "unpaired_electrons": 0, "lowest_of_the_charges_tried_at_fermi_levels": "below 4.04 eV", "formation_energy_in_r2scan_ev": 6.43, "correction_included_in_hse06_ev": -0.08, "bonds_of_the_added_C": "O at 1.27, O at 1.28, O at 1.29 Å", "unpaired_electrons_tried_in_either_method": [0], "starts": {"HSE06": 1, "r²SCAN": 9}, "largest_force_ev_per_angstrom": 0.022, "relaxed_positions_of_atoms_that_moved_over_0.15_angstrom": {"O9": [1.71, 3.47, 9.3], "O15": [2.0, 10.69, 6.74], "O22": [2.69, 6.67, 3.63], "O25": [4.21, 6.77, 0.3], "O26": [11.64, 9.07, -0.29], "O29": [1.51, 7.38, 1.24], "O31": [10.72, 9.88, 5.05], "O34": [2.24, 9.45, 1.13], "O39": [10.86, 11.2, 8.29], "O46": [1.27, 6.12, 9.63], "O59": [2.77, 8.9, 8.91], "Sc64": [11.21, 5.83, 11.34], "Sc65": [3.29, 5.28, 9.74], "Sc69": [1.24, 8.3, 3.35], "Sc74": [2.18, 10.74, 8.76], "Sc104": [0.46, 10.86, 1.03], "C105": [1.46, 8.52, 11.45]}}, {"charge": "0", "unpaired_electrons": 1, "carriers": "on or beside the defect", "formation_energy_in_r2scan_ev": 9.98, "bonds_of_the_added_C": "O at 1.34, O at 1.37, O at 1.40 Å", "atoms_with_most_spin": [{"atom": "C105", "spin": 0.65}, {"atom": "O34", "spin": 0.1, "from_the_added_atom_angstrom": 1.3, "bonds": "C at 1.34, Sc at 2.23, Sc at 2.36 Å"}], "other_minima": [{"uncorrected_energy_over_this_in_hse06_ev": 0.05, "unpaired_electrons": 1}], "unpaired_electrons_tried_in_either_method": [1], "starts": {"HSE06": 3, "r²SCAN": 21}, "largest_force_ev_per_angstrom": 0.03, "relaxed_positions_of_atoms_that_moved_over_0.15_angstrom": {"O18": [-0.11, 9.26, 2.32], "O25": [4.33, 6.7, 0.27], "O29": [1.81, 6.63, 1.63], "O34": [2.57, 9.56, 0.76], "O46": [1.31, 6.21, 9.61], "O52": [0.96, 3.77, 1.35], "O56": [2.62, -1.4, 3.81], "O59": [2.82, 8.88, 9.32], "Sc65": [3.32, 5.28, 9.77], "Sc69": [1.4, 7.96, 3.03], "Sc74": [2.07, 10.83, 8.86], "C105": [2.07, 8.88, 10.5]}}, {"charge": "−1", "unpaired_electrons": 0, "carriers": "on or beside the defect", "lowest_of_the_charges_tried_at_fermi_levels": "above 4.04 eV", "formation_energy_in_r2scan_ev": 12.83, "correction_included_in_hse06_ev": 0.25, "bonds_of_the_added_C": "O at 1.29, O at 1.32, Sc at 2.44 Å", "unpaired_electrons_tried_in_either_method": [0, 2], "starts": {"HSE06": 2, "r²SCAN": 27}, "largest_force_ev_per_angstrom": 0.022, "relaxed_positions_of_atoms_that_moved_over_0.15_angstrom": {"O2": [6.13, 6.38, 5.46], "O9": [1.71, 3.47, 9.22], "O10": [9.6, 1.39, 1.87], "O14": [1.32, 1.17, 2.24], "O16": [4.02, 0.86, 4.02], "O25": [4.24, 6.76, 0.24], "O26": [11.77, 9.35, -0.48], "O29": [1.77, 6.24, 1.67], "O34": [2.53, 9.82, 0.58], "O41": [3.0, 4.14, 5.34], "O43": [3.46, 8.4, 6.21], "O46": [1.24, 6.1, 9.64], "O52": [0.84, 3.61, 1.21], "O56": [2.46, -1.5, 3.45], "O59": [2.84, 8.84, 8.82], "O63": [6.18, 2.43, 3.63], "Sc65": [3.25, 5.39, 9.72], "Sc69": [1.27, 7.87, 2.71], "Sc76": [4.06, 8.01, 4.34], "Sc86": [2.27, 7.48, 7.51], "Sc101": [2.25, 2.61, 11.05], "Sc104": [0.35, 10.88, 1.03], "C105": [1.6, 8.89, 11.34]}}]}